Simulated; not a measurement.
{"formula": "CH3NH3PoI3", "space_group": "Pm", "property": "band gap", "method": {"name": "HSE06, without phonons or spin–orbit coupling, but for the values that name the coupling", "program": "dft", "known_error": "In our tests HSE06 closed several narrow gaps, of up to 0.3 eV, and an optical one of 0.75 eV. A zero can also be false where the real crystal has a lower symmetry."}, "notes": ["The calculation keeps the crystal's symmetry, so it could miss a gap that needs orbitals or charges to order, or atoms to pair.", "The remaining notes are on the crystal's structure and ground state.", "Nearly all the compounds of Po from which the hull is built are copies of like elements' compounds, so a missing competing phase is likelier than usual."], "caution": "The crystal's structure or ground state is in some doubt; see the notes after the results.", "structure": {"cell": {"a": 6.313, "b": 6.289, "c": 6.491, "beta": 86.65}, "sites": [["N", "1a", 0, 0, 0], ["H", "1a", -0.0283, 0, 0.1569], ["H", "1a", 0.8414, 0, 0.7239], ["H", "2c", 0.091, 0.1325, 0.9642], ["H", "2c", 0.7102, 0.1421, -0.0679], ["C", "1a", 0.8, 0, 0.8887], ["Po", "1b", 0.3247, 0.5, 0.4203], ["I", "1a", 0.3277, 0, 0.4415], ["I", "1b", 0.3161, 0.5, 0.92], ["I", "1b", 0.8253, 0.5, 0.4063]], "relaxed_in": "r²SCAN", "starting_structure": "a guess, made by putting other elements into another crystal's structure, with its cell estimated from like compounds, by learned potentials and a fit to DFT's volumes"}, "values": {"band_gap_eV": 0.0, "band_gap_with_spin_orbit_eV": 0.0}, "ground_state": {"method": "r²SCAN", "program": "dft", "energy_above_hull_meV_per_atom": 58, "band_gap_eV": 0.0, "band_gap_with_spin_orbit_eV": 0.0, "magnetic_order": "none"}, "notes_on_the_results": {"notes": ["When HSE06 is made self-consistent with spin–orbit coupling, there is still no gap.", "The remaining notes are on the crystal's structure and ground state.", "The crystal's relaxation moved far from the starting structure.", "In our runs, under 1% of the halogen-rich crystals that began from a measured structure were metals without moments. So the real crystal may distort, split its valences or take moments, and have a gap, though HSE06 seldom opened one in such a metal's own structure."]}, "run_times": {"this_property": ["HSE06 single point with band energies (12 atoms, 54 k-points, bands at 7 k-points): 32 s on 16 vCPUs (AMD EPYC).", "r²SCAN+SOC single point with band energies (12 atoms, 108 k-points, with a search for the band edges over many further k-points): 5.6 min on 16 vCPUs (Intel Xeon).", "HSE06+SOC single point with band energies (12 atoms, 54 k-points, bands at 2 k-points): 28 min on 16 vCPUs (Intel Xeon).", "Together these used 9.0 vCPU-hours."]}}